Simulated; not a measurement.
{"formula": "Ba2SrTe3", "space_group": "P-3m1", "property": "band gap", "method": {"name": "HSE06, without phonons or spin–orbit coupling, but for the values that name the coupling", "program": "dft", "known_error": "In our tests on 150 semiconductors to which it gave 1 to 4 eV, HSE06 missed the measured gap by 0.3 eV on average, and was up to about 1 eV too narrow in ionic ones."}, "notes": ["The change that spin–orbit coupling makes to the gap is from HSE06 made self-consistent with it.", "In our tests on 16 gaps under 4 eV, HSE06 with the coupling was 0.2 eV narrower than measured on average, and it can be 1 eV narrower in an ionic crystal."], "structure": {"cell": {"a": 4.876, "c": 11.961}, "sites": [["Ba", "2d", "1/3", "2/3", 0.3277], ["Sr", "1a", 0, 0, 0], ["Te", "1b", 0, 0, 0.5], ["Te", "2d", "1/3", "2/3", 0.8446]], "relaxed_in": "r²SCAN+rVV10", "starting_structure": "a calculated one from the Open Quantum Materials Database"}, "values": {"band_gap_eV": 2.3, "gap_type": "indirect", "valence_top_at": "Γ", "conduction_bottom_at": "M", "least_direct_gap_eV": 2.84, "least_direct_gap_at": "M", "band_gap_with_spin_orbit_eV": 2.01, "least_direct_gap_with_spin_orbit_eV": 2.56}, "ground_state": {"method": "r²SCAN+rVV10", "program": "dft", "energy_above_hull_meV_per_atom": 6, "band_gap_eV": 1.92, "band_gap_with_spin_orbit_eV": 1.66, "magnetic_order": "none"}, "run_times": {"this_property": ["HSE06 single point with band energies (6 atoms, 50 k-points, bands at 1 k-point): 28 s on 16 vCPUs (Intel Xeon).", "HSE06 single point (6 atoms, 36 k-points): 10 s on 16 vCPUs (AMD EPYC).", "HSE06+SOC single point (6 atoms, 36 k-points): 52 s on 16 vCPUs (AMD EPYC).", "Together these used 24 vCPU-minutes."]}}